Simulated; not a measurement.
{"formula": "CsRbGeCl4", "space_group": "I4mm", "property": "relaxed structure and formation energy", "method": {"name": "r²SCAN+rVV10", "program": "dft"}, "notes": ["A learned potential took the relaxation's first steps, and DFT finished it. No distortion of lower symmetry was looked for, except any that an order of spins or orbitals brings, so the crystal may be unstable against one.", "The hull is built from a list of measured and predicted phases of these elements, in the same method. Most of those were relaxed by a learned potential and then loosely by DFT, which in a few left the potential's cell as it was.", "A label such as Cl1 counts that element's sites, in the structure's order.", "The formation energy is relative to bcc Cs, bcc Rb, diamond Ge and Cl₂ molecules.", "Our list of phases has no other structure of this formula, so none was compared.", "The gap of a halide in r²SCAN+rVV10 is typically 25 to 35% too narrow, by our tests."], "values": {"formation_energy_eV_per_atom": -1.762, "energy_above_hull_meV_per_atom": 32, "cohesive_energy_eV_per_atom": 3.32, "band_gap_eV": 1.67, "gap_is_direct": true, "least_direct_gap_eV": 1.67, "density_g_per_cm3": 3.2, "volume_Å3_per_atom": 32.12, "magnetic_order": "none", "dimensions_of_bonding": 3, "is_polar": true, "nearest_neighbours_Å": {"Ge–Cl": 2.53, "Rb–Cl": 3.24, "Cs–Cl": 3.39}, "neighbours": {"Cs": "9 Cl (1 at 3.39, 4 at 3.59 and 4 at 3.69 Å)", "Rb": "9 Cl (1 at 3.24, 4 at 3.43 and 4 at 3.68 Å)", "Ge": "6 Cl (1 at 2.53, 4 at 2.59 and 1 at 2.83 Å) [GeCl₆ octahedron, uneven bonds]", "Cl1": "1 Ge at 2.83 Å, 1 Rb at 3.24 Å and 4 Cs at 3.69 Å", "Cl2": "1 Ge at 2.53 Å, 1 Cs at 3.39 Å and 4 Rb at 3.68 Å", "Cl3": "2 Ge at 2.59 Å (178° apart), 2 Rb at 3.43 Å and 2 Cs at 3.59 Å"}, "lowest_mixture_of_other_formulas": [{"formula": "CsGeCl3", "space_group": "R3m", "share_of_atoms": 0.714, "formation_energy_eV_per_atom": -1.599, "structure_is_from": "the Materials Project"}, {"formula": "RbCl", "space_group": "Pm-3m", "share_of_atoms": 0.286, "formation_energy_eV_per_atom": -2.282, "structure_is_from": "the Materials Project"}], "energy_above_that_mixture_meV_per_atom": 32}, "structure": {"cell": {"a": 5.189, "c": 16.702}, "sites": [["Cs", "2a", 0, 0, 0], ["Rb", "2a", 0, 0, 0.2825], ["Ge", "2a", 0, 0, 0.6456], ["Cl", "2a", 0, 0, 0.4762], ["Cl", "2a", 0, 0, 0.797], ["Cl", "4b", 0, 0.5, 0.1483]], "relaxed_in": "r²SCAN+rVV10", "before_relaxation": {"source": "a calculated one from the Alexandria database", "space_group": "I4mm", "cell": {"a": 5.307, "c": 17.025}, "sites": [["Cs", "2a", 0, 0, 0], ["Rb", "2a", 0, 0, 0.2843], ["Ge", "2a", 0, 0, 0.6459], ["Cl", "2a", 0, 0, 0.48], ["Cl", "2a", 0, 0, 0.7973], ["Cl", "4b", 0, 0.5, 0.1482]]}}, "notes_on_the_results": {"notes": ["Through its 6 Cl, Ge shares corners with 4 Ge (Ge–Cl–Ge 178°). That count leaves out Cs and Rb.", "The RbCl in the mixture lies 5 meV per atom below its usual form, which is in space group Fm-3m (COD 9009736).", "No moments survive from a start with parallel spins.", "The band gap is direct, at the zone-boundary point k = (0.5, 0.5, 0). Here k is in the reciprocal axes of the conventional cell."], "on_the_method": {"known_error": "On compounds with a large volume per atom in our tests, it missed measured formation enthalpies by 0.06 eV per atom and volumes by 1.7% on average. Its competing phases and elements may have used any of our builds. Put on one zero, their energies agreed within 0.13 meV per atom in nine of ten, but about one magnetic run in fifty ended in another state."}}, "run_times": {"relaxation_and_ground_state": ["The learned potential PET-MAD, first guess at the structure, which DFT may not use (7 atoms): 9 s on 4 vCPUs (AMD EPYC).", "r²SCAN+rVV10 single point, 2 runs (7 atoms): 9 s (36 k-points, spin-polarised) and 11 s (200 k-points) on 4 vCPUs (Intel Xeon).", "r²SCAN+rVV10 relaxation (7 atoms, 36 k-points, 6 steps): 13 s on 4 vCPUs (Intel Xeon).", "r²SCAN+rVV10 single point with band energies, 4 runs (7 atoms, 36 k-points): from 7 s (bands at 7 k-points) to 11 s (bands at 50 k-points) on 4 vCPUs (Intel Xeon), summing to 34 s.", "Together these used 5.1 vCPU-minutes."]}}